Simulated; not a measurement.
{"formula": "CaMn2Bi2", "space_group": "P2_1/m", "property": "surface energy and band edges", "of": {"face": "(1 0 -1)", "termination": "Bi, with Mn at 0.21 Å beneath it as cut"}, "method": {"name": "r²SCAN on a slab, with HSE06 for the band edges that are marked so", "program": "dft", "known_error": "Magnets with a gap are untested, and on ten faces of other crystals ionisation energies were on average 0.8 eV too low in r²SCAN and 0.4 eV off in HSE06, and up to 1.7 and 1.1 too low."}, "notes": ["The slab was started in the crystal's magnetic order, and no other was tried at the face.", "The band edges given are the crystal's own.", "The surface stress is rough: in our test on one face of a metal, it went from 0.8 to 1.9 N/m with the mesh and the thickness.", "The moments are sizes, for each element's outermost atoms, however deep those lie. Each is within a sphere whose radius is about 0.4 of its atom's shortest bond, so a change in that bond at the face changes the value by that alone.", "The cut breaks 8.6 Ca–Bi (3.29 Å) and 4.3 Mn–Bi (2.87 Å) bonds per nm², for the two new faces together.", "The slab's atoms weren't shaken in DFT, so any distortion that orders the orbitals at the face may have been missed. In our tests with a U on six faces whose ions have a choice of orbitals, shaking lowered two surface energies, by 12 and 23%.", "The slab is bare and stoichiometric. A learned potential (PET-OMat) chose its cut and starting positions, from which r²SCAN relaxed it, with its middle held. A reconstruction may have been missed.", "The remaining notes are on the crystal's structure and ground state.", "Without spin–orbit coupling, the gap in r²SCAN of a compound of Pb, Bi or Po can be far wider than the real one, as it is in PbTe and Bi₂Te₃.", "With spin–orbit coupling a gap in r²SCAN is usually too narrow, so it needn't be nearer the real one than the gap without.", "r²SCAN can choose the wrong magnetic order, or give one to a crystal that really has none."], "caution": "Some of these results are doubtful; see the notes after them.", "structure": {"cell": {"a": 7.609, "b": 4.389, "c": 7.949, "beta": 93.73}, "sites": [["Ca", "2e", 0.0162, 0.25, 0.2475], ["Mn", "2e", 0.4961, 0.25, 0.1825], ["Mn", "2e", 0.6205, 0.25, 0.579], ["Bi", "2e", 0.2603, 0.25, 0.6115], ["Bi", "2e", 0.7373, 0.25, 0.9193]], "relaxed_in": "r²SCAN", "starting_structure": "a calculated one from the Open Quantum Materials Database", "slab": {"atoms": 30, "thickness_A": 17.0, "surface_cell": {"a": 4.39, "b": 10.64, "gamma": 90.0}}}, "values": {"surface_energy_J_per_m2": 0.47, "ionisation_energy_eV": 3.71, "electron_affinity_eV": 3.54, "ionisation_energy_hse06_eV": 3.82, "electron_affinity_hse06_eV": 3.46, "work_function_eV": 3.53, "gap_at_face_eV": 0.0, "tensile_surface_stress_averaged_over_directions_N_per_m": 0.6, "outer_atoms_move_out_from_slab_middle_A": {"Bi": 0.07}, "moment_within_spheres_of_topmost_atoms_μB": {"Mn": 4.33}, "their_moment_within_spheres_in_the_crystal_μB": {"Mn": 4.36}}, "ground_state": {"method": "r²SCAN", "program": "dft", "energy_above_hull_meV_per_atom": 33, "magnetic_order": "antiferromagnetic"}, "notes_on_the_results": {"notes": ["The slab has no gap. That may be because its faces have states of their own, but also because its d or f electrons have filled other orbitals than in the crystal, so all its values are doubtful.", "HSE06 was run on a mesh that is coarse for a slab with no gap, so its band edges are less sure.", "The values leave out spin–orbit coupling, which takes the crystal's gap from 0.17 to 0.00 eV, and can move both band edges. If it inverts the bands, the real face may have states that cross the gap.", "The remaining notes are on the crystal's structure and ground state.", "The crystal lies 33 meV per atom above another structure of this formula, one from the Materials Project in space group P-3m1."]}, "run_times": {"this_property": ["The learned potential PET-OMat, first guess at the structure, which DFT may not use (10 atoms): 6 s on 4 vCPUs (AMD EPYC).", "The learned potential PET-OMat, screening and relaxations of candidate slabs, 3 runs (at most 96 atoms): from 28 s (1 face) to 3.0 min (14 faces) on 16 vCPUs, summing to 4.1 min.", "r²SCAN relaxation in a fixed cell, 8 runs (spin-polarised, cell with vacuum): from 48 s (20 atoms, 18 k-points, 6 steps) to 2.2 min (30 atoms, 36 k-points, 5 steps) on 16 vCPUs, summing to 10 min.", "r²SCAN single point, 12 runs (spin-polarised): from 16 s (10 atoms, 140 k-points) to 2.5 min (30 atoms, 104 k-points, cell with vacuum) on 16 vCPUs (AMD EPYC), summing to 13 min.", "r²SCAN single point with band energies, 2 runs (30 atoms, bands at 26 k-points, spin-polarised, cell with vacuum): 2.3 min (28 k-points) and 4.2 min (104 k-points) on 16 vCPUs (AMD EPYC).", "r²SCAN single point with band energies, 2 runs (10 atoms, bands at 1 k-point, spin-polarised): 21 s (45 k-points) and 30 s (80 k-points) on 4 vCPUs (AMD EPYC).", "HSE06 single point with band energies (10 atoms, 45 k-points, bands at 4 k-points, spin-polarised): 51 s on 16 vCPUs (AMD EPYC).", "HSE06 single point (10 atoms, 45 k-points, spin-polarised): 2.2 min on 16 vCPUs (AMD EPYC).", "HSE06 single point with band energies (10 atoms, 45 k-points, bands at 7 k-points, spin-polarised): 95 s on 16 vCPUs (AMD EPYC).", "HSE06 single point, 3 runs (20 atoms, spin-polarised, cell with vacuum): from 2.6 min (12 k-points) to 3.5 min (10 k-points) on 16 vCPUs (AMD EPYC), summing to 9.1 min.", "Together these used 13 vCPU-hours.", "These runs were for 3 cuts of its faces together."]}}